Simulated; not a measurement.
{"formula": "NbMnRhGa", "space_group": "F-43m", "property": "optical response and colour of a metal", "method": {"name": "r²SCAN", "program": "dft", "known_error": "In our tests on 21 metals, its reflectance near 633 nm missed the measured one by 4 percentage points in the median, but by 19 to 28 in copper, TiN and AuAl₂, and in an earlier test by 38 in VN."}, "notes": ["The spectrum is that of independent particles, without local fields or spin–orbit coupling. The free electrons' damping isn't calculated, but taken as 0.1 eV. The transitions between bands are smeared by 0.1 eV, and their lifetimes, which would smooth peaks and dips, are left out.", "A reflectance is a flat surface's at normal incidence, and the colour is that of its mirror reflection in daylight. They and ε are means over polarisations. The film is free-standing and has that mean ε, and the sunlight is AM1.5G. The sphere is far smaller than the wavelength, and a value for a range is a mean over photon energy.", "These are the figures of the magnetic order that is given, and can change much with that order. The plasma energy and colour can be far off if the moments are false. Its magnetic order, with its orbitals, has less symmetry than the structure, and so adds to any difference between polarisations. Domains, or warmth, would average that part out.", "The lowest plasmon is taken as the first energy at which ε₁ rises through zero with an ε₂ under 2, or under 5 if that zero is sharp. The strongest peak of energy loss can lie far higher. Over 8 eV ε₁ often grazes zero, so the plasmon can be many eV wide, and another zero could have counted. Its energy hasn't been tested against measurement.", "The remaining notes are on the crystal's structure and ground state.", "r²SCAN can give a metal moments that are too large, or that the real one lacks, and can choose the wrong order."], "caution": "The crystal's structure or ground state is in some doubt; see the notes after the results.", "structure": {"cell": {"a": 6.185}, "sites": [["Nb", "4a", 0, 0, 0], ["Mn", "4c", 0.25, 0.25, 0.25], ["Rh", "4d", 0.75, 0.75, 0.75], ["Ga", "4b", 0.5, 0.5, 0.5]], "relaxed_in": "r²SCAN", "starting_structure": "a calculated one from the Open Quantum Materials Database"}, "values": {"unscreened_plasma_energy_of_free_electrons_eV": 2.56, "lowest_plasmon_eV": 16.11, "interband_onset_eV": null, "reflectance_percent": {"450 nm": 53, "550 nm": 56, "633 nm": 56, "650 nm": 54}, "permittivity_at_633_nm": {"ε1": 12, "ε2": 30}, "interband_ε2": {"0.5 eV": 49, "0.75 eV": 37, "1 eV": 32, "1.25 eV": 27, "1.5 eV": 23, "2 eV": 31, "3 eV": 21, "5 eV": 12}, "colour_CIELAB": {"L*": 79, "a*": 1, "b*": 3, "C*": 3}, "sunlight_absorbed_by_an_opaque_piece_percent": 45, "daylight_through_a_10_nm_film_percent": 17, "width_of_hyperbolic_range_eV": null, "absorption_of_a_small_sphere_in_water_um2_per_um3": {"400 to 700 nm": 10, "700 to 1350 nm": 4.2}, "mean_interband_ε2_from_800_to_2500_nm": 32}, "ground_state": {"method": "r²SCAN", "program": "dft", "energy_above_hull_meV_per_atom": 149, "magnetic_order": "antiferromagnetic"}, "notes_on_the_results": {"notes": ["The free electrons' plasma energy is 2.56 eV (2.6 along a, 2.6 along b and 2.4 along c). The mean ε₁ first rises through zero at 0.67 eV, but with an ε₂ of 41 that is too damped to count as a plasmon. The lowest zero that is sharp, or has little loss, is the plasmon at 16.11 eV.", "Up to 8 eV, the mean ε₂ of the transitions between bands has a local peak of 31 at 2.0 eV. It is already over 1 at 0.3 eV, the lowest energy that is looked at, so no onset is given. A clear window, in which it stays under 1 just above the plasmon, is looked for only where the plasmon lies under 5 eV.", "At 633 nm, depending on the polarisation, the reflectance runs from 52 to 58%, a contrast of 6 points.", "The absorption of a small sphere of it in water has no strong, clear peak between 0.5 and 5 eV, but rises to 43 μm² per μm³ by 5 eV. The sphere's plasmon needs ε₁ near −3.5 and a small ε₂.", "From 3.41 eV to 3.62 eV, ε₁ is negative for one polarisation and positive for another, and that is the widest of several such stretches. But to count as hyperbolic it has to be larger in size than ε₂ in both, and no such range is 0.05 eV wide. Within that stretch it comes nearest at 3.49 eV, where ε is −1.8 + 15i along a and 1.8 + 15i along c.", "The order of its spins splits polarisations that the structure makes alike, so its contrast between polarisations and any hyperbolic range may owe something to that order, and aren't given as values.", "The remaining notes are on the crystal's structure and ground state.", "In its magnetic order, a distortion strains the crystal by up to 0.4%, which is averaged out in the structure that is given."]}, "run_times": {"this_property": ["r²SCAN single point with independent-particle optics (8 atoms, 720 k-points, 180-point k-mesh for the optics, 126 bands, k·p interpolation between the k-points, spin-polarised): 4.0 min on 4 vCPUs (Intel Xeon)."]}}